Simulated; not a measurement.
{"formula": "Ge4Se3S", "space_group": "P-1", "property": "point defect", "of": {"defect": "interstitial Se"}, "method": {"name": "r²SCAN+rVV10 supercell at one k-point, searched from several starting structures in PBEsol, corrected for its size, and set against HSE06's band edges, with the energies of the states that are stable or nearly so from a larger supercell of 144 atoms", "program": "VASP 6.6.1, with our DFT code for the band edges and the permittivity, and pydefect 0.10.1 for the correction", "known_error": "This sort of defect wasn't checked systematically, but donors' levels deeper than 0.1 eV were 0.4 eV from measured ones on average, and anion vacancies' 0.6 eV; formation energies were 0.5 eV off for Schottky and Frenkel pairs, nearly all in halides, and a like calculation of neutral oxygen vacancies was 0.8 eV off; those tests had no larger supercell."}, "notes": ["Charges from +4 to −2 were calculated, in a supercell of 64 atoms whose images lie 11.8 Å apart. There, at one mean-value k-point, away from Γ, VASP relaxed 97 defect structures with PBEsol, and then, with r²SCAN+rVV10, the best at each charge that the defect held. A relaxation stops, often at its first step in the second functional, once it is predicted to gain under 4 meV more in the first or 8 meV in the second, and that gain is counted. One that runs out of steps may have up to 50 meV left. The size correction (after Kumagai and Oba) uses a static permittivity of 17 to 22 by axis.", "The remaining notes are on the crystal's structure and ground state.", "The gap in r²SCAN+rVV10 is typically 20 to 30% too narrow, by our tests."], "caution": "Some of these results are doubtful; see the notes after them.", "values": {"host_band_gap_eV": 1.45, "stable_charges": [2, 0, -2], "further_charges_may_be_stable": true, "transition_levels": [{"charges": "+2/0", "above_valence_band_eV": 0.15, "below_conduction_band_eV": 1.3}, {"charges": "0/-2", "above_valence_band_eV": 0.9, "below_conduction_band_eV": 0.55}], "formation_energy_with_fermi_level_at_valence_band_top_eV": {"+4": 2.3, "+3": 1.97, "+2": 1.65, "+1": 2.03, "0": 1.95, "-2": 3.75}, "formation_energy_with_fermi_level_in_mid_gap_eV": 1.95, "growth_for_these_energies": {"favours_the_defect": "most", "chemical_potentials_from_elements_at_0_K_eV": {"Se": -0.48}, "in_equilibrium_with": ["the phases into which the crystal would decompose, in its place", "solid GeS₂ from the Materials Project", "solid GeSe from Alexandria"]}, "capture_of_a_carrier": {"charge_before": 2, "captures": "electron", "zero_phonon_line_eV": 1.07, "relaxation_energy_eV": 0.55, "mean_phonon_energy_meV": 17, "huang_rhys_factor": null, "classical_barrier_to_nonradiative_capture_eV": 0.12, "emission_peak_if_radiative_eV": 0.51, "emission_width_at_300_K_eV": 0.41}}, "structure": {"cell": {"a": 5.877, "b": 5.877, "c": 11.481, "alpha": 101.78, "beta": 102.24, "gamma": 100.62}, "sites": [["Ge", "2i", 0.1279, 0.2457, 0.1247], ["Ge", "2i", 0.2415, 0.6162, 0.6207], ["Ge", "2i", 0.244, 0.8698, 0.3799], ["Ge", "2i", 0.3624, 0.255, 0.8678], ["Se", "2i", 0.2074, 0.6968, 0.1511], ["Se", "2i", 0.2975, 0.8065, 0.8499], ["Se", "2i", 0.3034, 0.2988, 0.3547], ["S", "2i", 0.1889, 0.2113, 0.6501]], "relaxed_in": "r²SCAN+rVV10", "starting_structure": "an ordered model of a disordered alloy, made by putting other elements into a structure from the Materials Project or the Crystallography Open Database and relaxing it with the learned potential PET-OMat"}, "ground_state": {"method": "r²SCAN+rVV10", "program": "our DFT code", "energy_above_hull_meV_per_atom": 31, "magnetic_order": "none"}, "notes_on_the_results": {"notes": ["Aligned by the mean electrostatic potential, HSE06's valence-band top lies 0.15 eV below r²SCAN+rVV10's, and its conduction-band bottom 0.21 eV above r²SCAN+rVV10's, whose gap is 1.10 eV with the supercell's settings. Unless it is said below, a deep level stays put while those edges move, so its depth changes by that edge's shift.", "With r²SCAN+rVV10, VASP also relaxed the states that are stable or nearly so in a larger supercell, of 144 atoms whose images lie 15.6 Å apart, and corrected them likewise. That changed their energies by 0.00 eV at +2, −0.01 eV at +1, −0.05 eV at 0 and −0.43 eV at −2. The results include those changes, while the structures, the relaxation that follows a capture and any other state's energy are the first cell's. Counting from the valence-band top, the first cell alone gave (+2/0) at 0.18 eV; (0/−2) unsettled at 1.09 eV.", "The level (+2/0) takes more than one electron at once (negative U), and there the charge +1 lies 0.23 eV higher. The level (0/−2) is where those two charges cross, but the charge −1 may be stable between them, since the search for a trapped hole found only one that has at most a quarter of its orbital on any one atom, and whose depth this method can't give. Such a carrier can still be a small polaron that one atom shares with its neighbours. By r²SCAN or r²SCAN+rVV10, with the self-interaction taken out, most that we examined had over two thirds of their orbital on seven atoms. The charge of 0 may not be stable at all, since the state at a charge of −1 may lie lower.", "At a charge of −2, it has 2 Ge at 2.34 to 2.79 Å, and one Ge atom has moved 1.4 Å away from it. At a charge of 0, it has 1 S at 2.23 Å and 3 Ge at 2.56 to 2.68 Å, and one S atom has moved 0.9 Å away from it. At a charge of +2, it has 3 Ge at 2.38 to 2.72 Å and 1 S at 2.89 Å, and 2 Ge atoms have moved 0.8 Å off their sites.", "At a charge of +4 it or the atoms near it can rearrange, but the best such structure that was found misses being stable by 0.65 eV where it comes nearest: it has 3 Ge at 2.45 to 2.55 Å, 1 Se at 2.91 Å and 1 S at 2.96 Å, and 3 Ge atoms have moved 0.7 to 0.9 Å off their sites.", "These energies put the crystal 31 meV per atom above its competing phases of other formulas, so it is taken as level with them, which narrows the chemical potentials' range or fixes them. From its element at 0 K, whatever else that would form, it costs 0.48 eV less.", "At a charge of +2 the defect can capture an electron from the conduction-band bottom, which frees 1.07 eV. The atoms then move, by 16.1 amu^½ Å in mass-weighted distance, and give 0.55 eV to phonons, so the emission peaks at 0.51 eV. Of that relaxation, 0.04 eV is the correction for the cell's size, mostly for the ions' polarisation beyond it. The motion and its forces are only those within the cell. By the forces that set off that motion, the phonons' mean energy is 17 meV, and so the Huang–Rhys factor is 33. That makes the band 0.23 eV wide at half its height in the cold, and 0.41 eV at 300 K. The two states' parabolas cross 0.12 eV up, which is the classical barrier to capture without light. Any error in HSE06's gap passes into these energies. This capture is at the level (+2/+1), 0.39 eV above the valence-band top and 1.07 eV below the conduction-band bottom. That isn't among the levels above, since the state at a charge of +1 misses being stable by 0.23 eV where it comes nearest. In that state, with one unpaired electron and 37% of the atoms' spin on one Se, one S and three Ge, it has 1 S at 2.20 Å and 2 Ge at 2.59 Å, and one S atom has moved 1.0 Å away from it. Stiff modes rule the phonons' mean energy, and far softer ones the atoms' motion, so that Huang–Rhys factor can't be trusted. In our tests in GaN, this method's emission peaks were 0.15 to 0.9 eV too low.", "That near the valence-band top, and at so high a charge, (+2/0) may not lie in the gap at all, given the error of the correction for the cell's size.", "These further numbers aren't settled. A state at a charge of −1 isn't counted, since a carrier might trap itself more deeply. If it is counted, then by r²SCAN+rVV10's own states, at +4, +3, +2, +1, 0, −1 and −2, the metastable (−1/−2) lies 0.46 eV above the valence-band top. At a charge of −1 the search for a trapped hole found one that is bound by 0.94 eV, but only 19% of it lies on its leading atom. The distortion that traps the hole costs 0.23 eV, so that its light would peak at 0.28 eV.", "At a charge of +3, where it isn't stable, the last carriers may be the band's own, which only so small a cell holds near the defect. The size correction reaches 1.7 eV in the first supercell, so the energy at a charge of +4 is less sure. Each charge's spin was chosen in PBEsol, at a k-point that splits degenerate levels, so a higher one may be the true one. Only its likeliest places were calculated, so a lower one may have been missed. Only the nearest neighbours are listed, so longer bonds may be left out."]}, "run_times": {"this_property": ["Our DFT code, r²SCAN single point (16 atoms, 32 k-points): 13 s on 4 vCPUs (AMD EPYC).", "Our DFT code, r²SCAN single point (16 atoms, 140 k-points): 18 s on 16 vCPUs (AMD EPYC).", "Our DFT code, r²SCAN single point with band energies, 3 runs (16 atoms): from 8 s (60 k-points, bands at 4 k-points) to 20 s (32 k-points, bands at 133 k-points) on 16 vCPUs (AMD EPYC), summing to 41 s.", "Our DFT code, r²SCAN single point with band energies (16 atoms, 32 k-points, bands at 15 k-points): 17 s on 4 vCPUs (AMD EPYC).", "Our DFT code, HSE06 single point with band energies (16 atoms, 60 k-points, bands at 9 k-points): 6.8 min on 32 vCPUs (AMD EPYC).", "Our DFT code, r²SCAN DFPT Γ-point phonons, permittivity and Born charges with their ground state (16 atoms, 84 k-points, 216-point k-mesh for the density and further k-points of its own for the field's response): 7.6 min on 16 vCPUs (AMD EPYC).", "pydefect, finite-size charge corrections, 95 runs: 2 to 6 s each on 4 vCPUs, summing to 4.4 min.", "Its runs, timed or not, include those on the perfect crystal, and any on an element, but not those behind its hull of competing phases."]}}